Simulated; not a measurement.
{"formula": "Hg3MnO2F6", "space_group": "P-3m1", "property": "relaxed structure and formation energy", "method": {"name": "r²SCAN+U+rVV10 (U = 1.7 eV on Mn)", "program": "our DFT code", "known_error": "On oxides and halides with a U in our tests, it missed measured formation enthalpies by 0.03 eV per atom and volumes by 2% on average; but in 131 F-rich crystals, r²SCAN+rVV10, mostly without a U, made every volume smaller than the measured one, by 6% on average. Its competing phases and elements may have used any of our builds. Put on one zero, their energies agreed within 0.13 meV per atom in nine of ten, but about one magnetic run in fifty ended in another state."}, "notes": ["A learned potential took the relaxation's first steps, and DFT finished it. No distortion of lower symmetry was looked for, except any that an order of spins or orbitals brings, so the crystal may be unstable against one.", "The values with spin–orbit coupling rest on a further run, with no atom moved and the spins started along c. All the others leave it out.", "The hull is built from a list of measured and predicted phases of these elements, in the same method. Most of those were relaxed by a learned potential and then loosely by DFT, which in a few left the potential's cell as it was.", "The energies of the metals with a U, and of O₂, F₂ and Cl₂, each have a shift that is fitted to measured formation enthalpies.", "In our tests on fluorides of Cr and Co, the method favoured the metal's higher valence by about 0.2 eV per metal atom, which bears on the energy above the hull.", "Its gap is called direct or indirect in the zone of the magnetic cell, which is twice as large as the crystal's primitive cell and folds its bands.", "In our tests on five chlorides and bromides, the gap in r²SCAN with a U was up to 1.5 eV too narrow. We have tested no fluoride, whose gap may be several eV too narrow.", "r²SCAN+U+rVV10 can choose the wrong magnetic order, or give one to a crystal that really has none."], "values": {"formation_energy_eV_per_atom": -1.7, "energy_above_hull_meV_per_atom": 22, "band_gap_eV": 2.54, "gap_is_direct": true, "least_direct_gap_eV": 2.54, "density_g_per_cm3": 7.02, "volume_Å3_per_atom": 15.82, "magnetic_order": "antiferromagnetic", "kind_of_order_is_decided_in_this_method": true, "net_moment_μB_per_formula_unit": 0.0, "formation_energy_with_spin_orbit_eV_per_atom": -1.694, "band_gap_with_spin_orbit_eV": 2.45, "dimensions_of_bonding": 2, "is_polar": false, "nearest_neighbours_Å": {"Mn–F": 1.81, "Hg–O": 2.05}, "neighbours": {"Hg": "2 O at 2.05 Å (180° apart) and 4 F at 2.61 Å", "Mn": "6 F at 1.81 Å [MnF₆ octahedron]", "O": "3 Hg at 2.05 Å", "F": "1 Mn at 1.81 Å and 2 Hg at 2.61 Å"}, "shortest_distances_of_other_pairs_Å": {"Hg–Hg": 3.4}, "lowest_mixture_of_other_formulas": [{"formula": "HgF2", "space_group": "Pnma", "share_of_atoms": 0.75, "formation_energy_eV_per_atom": -1.643, "structure_is_from": "the Materials Project"}, {"formula": "MnO2", "space_group": "P4_2/mnm", "share_of_atoms": 0.25, "formation_energy_eV_per_atom": -1.849, "structure_is_from": "the Materials Project"}], "energy_above_that_mixture_meV_per_atom": -6}, "structure": {"cell": {"a": 6.796, "c": 4.747}, "sites": [["Hg", "3e", 0.5, 0, 0], ["Mn", "1b", 0, 0, 0.5], ["O", "2d", "1/3", "2/3", 0.1258], ["F", "6i", 0.1272, 0.8728, 0.7157]], "relaxed_in": "r²SCAN+U+rVV10 (U = 1.7 eV on Mn)", "before_relaxation": {"source": "a guess, made by putting other elements into another crystal's structure, and relaxing or resizing it with learned potentials", "space_group": "P-3m1", "cell": {"a": 6.751, "c": 4.993}, "sites": [["Hg", "3e", 0.5, 0, 0], ["Mn", "1b", 0, 0, 0.5], ["O", "2d", "1/3", "2/3", 0.1325], ["F", "6i", 0.1278, 0.8722, 0.7082]]}}, "repeats": [{"of": "relaxation and ground state", "report": ["VASP relaxed Hg₃MnO₂F₆ again in r²SCAN+U+rVV10, from our DFT code's structure but with its own starting spins, with VASP's own PAW files. Our DFT code's values are in brackets.", "It has space group P-3m1, with a = 6.799 Å (6.796 Å), c = 4.757 Å (4.747 Å), and no atom shifted by more than 0.005 Å within the cell.", "Formation energy: −1.704 eV per atom (−1.700).", "Volume: 15.87 Å³ per atom (15.82).", "Gap: 2.52 eV (2.54).", "Net moment: 3.00 μB per formula unit (0.00).", "Largest site moment: 2.53 μB (2.52).", "VASP's U acts within its atomic spheres, on other orbitals than our DFT code's, so the codes differ more than they would without a U. VASP's fitted energies for Mn, O and F were matched to our DFT code's results, so the formation energies agree partly by construction.", "Magnetism: undecided, since the lowest states are too close to rank with confidence. One has opposed spins and no net moment, and the results here are for another, which is ferromagnetic, with a net moment of 3.00 μB per formula unit (μ₀M = 0.184 T). The moments within atomic spheres, whose radii are about 0.4 of each atom's shortest bond and so grow with it, are Mn 2.53 μB.", "No state is clearly lower than this one, of those found from five collinear starts. On the structure relaxed from parallel spins, rougher runs with fewer k-points give the states these energies in meV per Mn, by the share of Mn–Mn pairs that are opposed: all at 4.77 Å and none at 6.79 Å, −2.2; parallel, 0; all at 4.77 Å and 2/3 at 6.79 Å, +1.9; none at 4.77 Å and 2/3 at 6.79 Å, +29. With each relaxed and with the full k-points, the best other state lies 1.1 meV per Mn lower. That is within these runs' error, and here parallel spins are shown. The list leaves out the state without moments, which lies at +3573."], "run_times": {"this_calculation": ["The learned potential PET-OMat, finite-difference Hessian to precondition DFT's relaxation, 3 runs: from 8 s (12 atoms) to 10 s (24 atoms) on 4 vCPUs (AMD EPYC), summing to 27 s."]}}], "notes_on_the_results": {"notes": ["The lowest orders that were compared lie within 1 meV per magnetic atom of each other, so in this method the crystal would order only below about 10 K, if at all, unless other pairs of spins couple more strongly.", "Through its 2 O and 4 F, Hg shares edges with 4 Hg, and corners with 4 Mn. Through its 6 F, Mn shares corners with 12 Hg.", "The strongest bonds, judged by their lengths, form layers and separate MnF₆ groups, and the shortest contact between those is Hg–F at 2.61 Å.", "The formation energy is relative to solid Hg, Mn's fitted energy, O₂'s fitted energy and F₂'s fitted energy.", "The crystal lies 22 meV per atom above another structure of this formula, one from our own calculations in space group R-3m. That structure has a formation energy of −1.722 eV per atom and 13.8 Å³ per atom, and is listed with 12 atoms in its primitive cell. On its own mesh of k-points, that structure's gap is 1.2 eV in r²SCAN+U+rVV10 (a full calculation may find another magnetic order, and a gap that differs by about 1 eV).", "The HgF₂ in the mixture lies 8 meV per atom below a measured form, which is in space group Fm-3m (COD 1010580).", "The relaxed crystal is itself among the listed phases, one built by analogy with a form of Hg₃GeO₂F₆.", "Occupations of the d shells' natural orbitals, out of 1 for each spin, with U = 1.7 eV on Mn: Mn, majority 0.99 × 3, 0.41 × 2 and minority 0.29 × 2, 0.13 × 3."]}, "run_times": {"relaxation_and_ground_state": ["The learned potential PET-OMat, first guess at the structure, which DFT may not use (12 atoms): 9 s on 4 vCPUs (Intel Xeon).", "Our DFT code, r²SCAN+U+rVV10 single point, 5 runs (spin-polarised): from 11 s (12 atoms, 36 k-points, light settings) to 19 s (24 atoms, 18 k-points, light settings) on 4 vCPUs (Intel Xeon), summing to 66 s.", "Our DFT code, r²SCAN+U+rVV10 single point, 2 runs (24 atoms, spin-polarised, light settings): 10 s (36 k-points) and 11 s (30 k-points) on 16 vCPUs (Intel Xeon).", "Our DFT code, r²SCAN+U+rVV10 relaxation, 5 runs (spin-polarised): from 5 s (12 atoms, 60 k-points, 2 steps) to 13 s (24 atoms, 144 k-points, 2 steps) on 16 vCPUs, summing to 48 s.", "Our DFT code, r²SCAN+U+rVV10 single point (12 atoms, 36 k-points, light settings): 19 s on 4 vCPUs (Intel Xeon).", "Our DFT code, r²SCAN+U+rVV10 single point with band energies, 3 runs (24 atoms, spin-polarised): from 7 s (18 k-points, bands at 8 k-points) to 53 s (144 k-points, bands at 24 k-points) on 16 vCPUs, summing to 75 s.", "Our DFT code, r²SCAN+U+rVV10+SOC single point with band energies (24 atoms, 18 k-points, bands at 8 k-points): 30 s on 16 vCPUs (AMD EPYC).", "Together these used 53 vCPU-minutes."]}}